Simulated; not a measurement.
{"formula": "CsBaAsS4", "space_group": "Pnma", "property": "orbital make-up of the electronic states", "method": {"name": "r²SCAN+rVV10, with Löwdin's projections of the states", "program": "our DFT code", "known_error": "In our tests on 61 crystals, our DFT code and VASP agreed within 0.05 eV on a centre and 1 point on a share nine times in ten, but another choice of orbitals often changes a share by 10 to 60% of itself, and typically moves a centre by 0.1 eV, or by 0.3 for an early metal's d and 0.7 for a metal's p."}, "notes": ["Our DFT code projects the states on free atoms' orbitals, made orthogonal by Löwdin's method, and our own script averages over energy, so counts and shares are approximate.", "A shell's centre is the mean energy of the middle 80% of its filled states, over all its element's atoms, and its marks are the means around their 10% and 90% points. Its count includes its share of the bonds, so a formally empty shell has one too.", "Energies are from the valence-band top, and states are counted down to −17 eV. A shell may have gaps between its marks, so its centre is a mean and needn't be a level. Weight in a distant band can pull a mark far out, and the centre too.", "The shares of the highest filled and the lowest empty state are means over any states that are degenerate with them. Those within 0.3 eV can differ, since a flatter band nearby can outweigh that state.", "The rest of the states lies in shells that aren't named, such as most elements' outer s, or in no orbital, as between the atoms. Most metals' empty p shells aren't projected on, so their neighbours' counts and shares take in part of that weight.", "The empty d shell of Ba is projected on for the shares, and not for the counts.", "The empty d shell of Cs isn't projected on, so the other atoms' shares take in part of that weight.", "The d shell of Ba is wide enough to take in part of the neighbours' states, so its weight in the filled states can be too high.", "These states are calculated without spin–orbit coupling, which would split Ba 5p and Cs 5p.", "The remaining notes are on the crystal's structure and ground state.", "The gap in r²SCAN+rVV10 is typically 20 to 30% too narrow, by our tests."], "structure": {"cell": {"a": 11.857, "b": 6.909, "c": 10.041}, "sites": [["Cs", "4c", 0.0708, 0.25, 0.1327], ["Ba", "4c", 0.1521, 0.25, 0.6015], ["As", "4c", 0.329, 0.25, 0.8836], ["S", "4c", 0.4217, 0.25, 0.0693], ["S", "4c", 0.437, 0.25, 0.7094], ["S", "8d", 0.2249, 0.5063, 0.8693]], "relaxed_in": "r²SCAN+rVV10", "starting_structure": "a measured one from the Crystallography Open Database"}, "values": {"filled_shells": {"Cs 5p": {"electrons_per_atom": 6.0, "centre_eV": -7.48, "lower_mark_eV": -7.8, "upper_mark_eV": -7.2}, "Ba 5p": {"electrons_per_atom": 6.0, "centre_eV": -11.94, "lower_mark_eV": -12.7, "upper_mark_eV": -11.4}, "As 4s": {"electrons_per_atom": 1.4, "centre_eV": -12.98, "lower_mark_eV": -15.3, "upper_mark_eV": -7.9}, "As 4p": {"electrons_per_atom": 2.8, "centre_eV": null, "lower_mark_eV": null, "upper_mark_eV": -4.0}, "S 3p": {"electrons_per_atom": 4.9, "centre_eV": -1.75, "lower_mark_eV": -5.0, "upper_mark_eV": -0.5}}, "shares_within_0.3_eV_of_the_valence_band_top_percent": {"S 3p": 96, "Ba 5d": 1, "the rest": 2}, "shares_within_0.3_eV_of_the_conduction_band_bottom_percent": {"S 3p": 54, "As 4s": 29, "Ba 5d": 5, "As 4p": 1, "the rest": 12}, "shares_of_the_highest_filled_state_percent": {"S 3p": 98, "Ba 5d": 1, "the rest": 1}, "shares_of_the_lowest_empty_state_percent": {"S 3p": 53, "As 4s": 30, "Ba 5d": 5, "the rest": 12}}, "ground_state": {"method": "r²SCAN+rVV10", "program": "our DFT code", "energy_above_hull_meV_per_atom": 0, "magnetic_order": "none"}, "notes_on_the_results": {"notes": ["Part of As 4p lies far down, among the s bands, which pull its lower mark down to −12.6 eV, and can pull its centre too, which comes out at −6.78 eV, so neither is given as a value.", "The highest energy at which Cs 5p holds most of the states is −7.14 eV, and the next band begins 2.40 eV above that. The highest energy at which Ba 5p holds most of the states is −11.24 eV, and the next band begins 2.70 eV above that."]}, "run_times": {"this_property": ["Our DFT code, r²SCAN+rVV10 single point with density of states, 2 runs (28 atoms, 36 k-points, 240-point k-mesh for the density of states): 85 s to 2.0 min each on 16 vCPUs (AMD EPYC).", "Of these, the runs added for the analysis of the shells (methods run: r²SCAN+rVV10) used 32 vCPU-minutes.", "Of these, the runs added for the analysis of the band edges (methods run: r²SCAN+rVV10) used 23 vCPU-minutes.", "A calculation may also rest on runs that weren't added for it."]}}